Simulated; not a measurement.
{"formula": "Ag6Ga2Al", "space_group": "P-1", "property": "optical response and colour of a metal", "method": {"name": "r²SCAN", "program": "dft", "known_error": "In our tests on 21 metals, its reflectance near 633 nm missed the measured one by 4 percentage points in the median, but by 19 to 28 in copper, TiN and AuAl₂, and in an earlier test by 38 in VN."}, "notes": ["The spectrum is that of independent particles, without local fields or spin–orbit coupling. The free electrons' damping isn't calculated, but taken as 0.1 eV. The transitions between bands are smeared by 0.1 eV, and their lifetimes, which would smooth peaks and dips, are left out.", "A reflectance is a flat surface's at normal incidence, and the colour is that of its mirror reflection in daylight. They and ε are means over polarisations. The film is free-standing and has that mean ε, and the sunlight is AM1.5G. The sphere is far smaller than the wavelength, and a value for a range is a mean over photon energy.", "r²SCAN puts the filled d bands of Ag too high, so any transitions from them begin too low, in a true metal by some tenths of an eV.", "The lowest plasmon is taken as the first energy at which ε₁ rises through zero with an ε₂ under 2, or under 5 if that zero is sharp. The strongest peak of energy loss can lie far higher. Over 8 eV ε₁ often grazes zero, so the plasmon can be many eV wide, and another zero could have counted. Its energy hasn't been tested against measurement."], "values": {"unscreened_plasma_energy_of_free_electrons_eV": 6.92, "least_unscreened_plasma_energy_over_polarisations_eV": 6.2, "polarisation_of_plasmon_and_onset": "in the direction in which the crystal conducts best", "lowest_plasmon_eV": 9.51, "interband_onset_eV": null, "reflectance_percent": {"450 nm": 73, "550 nm": 74, "633 nm": 75, "650 nm": 75}, "permittivity_at_633_nm": {"ε1": -18, "ε2": 20}, "interband_ε2": {"0.5 eV": 93, "0.75 eV": 59, "1 eV": 41, "1.25 eV": 31, "1.5 eV": 26, "2 eV": 19, "3 eV": 8.4, "5 eV": 3.7}, "plasmonic_quality_−ε1/ε2_at_633_nm": 0.91, "colour_CIELAB": {"L*": 89, "a*": 0, "b*": 1, "C*": 1}, "sunlight_absorbed_by_an_opaque_piece_percent": 22, "daylight_through_a_10_nm_film_percent": 21, "width_of_hyperbolic_range_eV": 0.0, "absorption_of_a_small_sphere_in_water_um2_per_um3": {"400 to 700 nm": 12, "700 to 1350 nm": 2.8}, "mean_interband_ε2_from_800_to_2500_nm": 46}, "structure": {"cell": {"a": 5.06, "b": 5.033, "c": 6.208, "alpha": 84.05, "beta": 76.15, "gamma": 80.37}, "sites": [["Ag", "2i", 0.1159, 0.2269, 0.5604], ["Ag", "2i", 0.3385, 0.6825, 0.6825], ["Ag", "2i", 0.4337, 0.8694, 0.2136], ["Ga", "2i", 0.2048, 0.4371, 0.1193], ["Al", "1a", 0, 0, 0]], "relaxed_in": "r²SCAN", "starting_structure": "a calculated one from the Alexandria database"}, "ground_state": {"method": "r²SCAN", "program": "dft", "energy_above_hull_meV_per_atom": 44, "magnetic_order": "none"}, "notes_on_the_results": {"notes": ["The free electrons' plasma energy is 6.92 eV (7.4 at 32° from c, 7.1 at 50° from b and 6.2 at 42° from b). The plasmon is given for light polarised in the direction in which the crystal conducts best. With the transitions between bands, the lowest plasmon lies at 9.51 eV, where that polarisation's ε₁ rises through zero and ε₂, with the free electrons' part, is 1.8.", "For light polarised in the direction in which the crystal conducts best, the ε₂ of the transitions between bands is already over 1 at 0.3 eV, the lowest energy that is looked at, so no onset is given. A clear window, in which it stays under 1 just above the plasmon, is looked for only where the plasmon lies under 5 eV.", "At 633 nm, by axis, ε is −23 + 16i at 39° from a, −19 + 18i at 44° from b and −13 + 25i at 35° from c. Depending on the polarisation, the reflectance runs from 68 to 80%, a contrast of 12 points.", "The absorption of a small sphere of it in water has no strong, clear peak between 0.5 and 5 eV, but rises to 130 μm² per μm³ by 5 eV. The sphere's plasmon needs ε₁ near −3.5 and a small ε₂."]}, "run_times": {"this_property": ["r²SCAN single point with independent-particle optics (9 atoms, 420 k-points, 210-point k-mesh for the optics, 119 bands, k·p interpolation between the k-points): 58 s on 16 vCPUs (Intel Xeon)."]}}